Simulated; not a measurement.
{"formula": "Cs3PuBr7", "space_group": "Cm", "property": "magnetic ground state among collinear orders", "method": {"name": "r²SCAN+rVV10", "program": "dft", "known_error": "On compounds of Ce, Yb and the actinides in our tests, it told rightly whether a magnet has a net moment or is an antiferromagnet in 29 of 41, and gave moments to 30 of 43 that have no magnetic order."}, "notes": ["The moments are spins alone, and a site's is that within a sphere whose radius is about 0.4 of its atom's shortest bond.", "A label such as Br2 counts that element's sites, in the structure's order.", "The values with spin–orbit coupling rest on a further run, with no atom moved and the spins started along c. All the others leave it out. A small change in an actinide's spin doesn't show that the coupling matters little.", "A partly filled 5f shell has several states in r²SCAN, and a calculation can end in one that is up to 0.1 eV per atom above the lowest, with another gap and another ranking of the magnetic orders.", "The moments on plutonium are the spins alone, without the orbital moment, which opposes the spin and is usually as large or larger. The real moments on plutonium, and their order, may be quite different, or they may vanish.", "The fillings of the 5f orbitals in these states weren't compared, so some of the difference between them may not be a coupling of the spins.", "r²SCAN puts the filled 5f levels of plutonium too high and the empty ones too low, so the real gap may be much wider than r²SCAN's, as it was by 1.5 to 2 eV in our tests of three dioxides."], "caution": "Some of these results are doubtful; see the notes after them.", "structure": {"cell": {"a": 9.527, "b": 10.556, "c": 9.561, "beta": 110.22}, "sites": [["Cs", "2a", 0, 0, 0], ["Cs", "4b", 0.0973, 0.2561, 0.5263], ["Pu", "2a", 0.5052, 0, 0.0517], ["Br", "2a", 0.3851, 0, 0.2824], ["Br", "2a", 0.5947, 0, 0.805], ["Br", "2a", 0.8923, 0, 0.6078], ["Br", "4b", 0.2091, 0.3212, 0.2077], ["Br", "4b", 0.3038, 0.1809, 0.9013]], "relaxed_in": "r²SCAN+rVV10", "starting_structure": "a calculated one from the Alexandria database"}, "values": {"magnetic_order": "antiferromagnetic", "kind_of_order_is_decided_in_this_method": true, "net_moment_μB_per_formula_unit": 0.0, "site_moments_μB": {"Pu": [4.01, -4.01], "Br2": [0.03, -0.03], "Br4": [0.04, -0.04], "Br5": [0.04, -0.04]}, "with_spin_orbit": {"sizes_of_spin_moments_μB": {"Pu": 3.81}}, "without_it_on_the_same_k_points": {"sizes_of_spin_moments_μB": {"Pu": 4.01}}, "list_of_orders": [{"order": "spins opposed in half of the Pu–Pu pairs at 7.07 Å and all at 9.59 Å", "energy_meV_per_magnetic_atom": -191}, {"order": "the ground state's order (spins opposed in half of the Pu–Pu pairs at 7.07 Å and none at 9.59 Å)", "energy_meV_per_magnetic_atom": -191}, {"order": "spins opposed in none of the Pu–Pu pairs at 7.07 Å and all at 9.59 Å", "energy_meV_per_magnetic_atom": -190}, {"order": "spins opposed in all of the Pu–Pu pairs at 7.07 Å and none at 9.59 Å", "energy_meV_per_magnetic_atom": -1.6}, {"order": "parallel spins", "energy_meV_per_magnetic_atom": 0}]}, "ground_state": {"method": "r²SCAN+rVV10", "program": "dft", "energy_above_hull_meV_per_atom": 73}, "notes_on_the_results": {"notes": ["By their coarse meshes of k-points, the list's energies can be several meV off.", "The crystal's relaxation moved far from the starting structure.", "Spins are opposed in half of the Pu–Pu pairs at 7.11 Å and in all at 9.53 Å. The spins form alternating (110) layers, 6.8 Å apart. With its spins parallel, the net moment is 4.00 μB per formula unit, which counts the spin outside the spheres too.", "This is the lowest state found from ten collinear starts. The list's distances and energies, per Pu, are from rougher runs with fewer k-points, on the structure relaxed from parallel spins. With the two compared states relaxed and with the full k-points, this state lies 197 meV per Pu below parallel spins. The list leaves out further states, from −1.6 up."]}}